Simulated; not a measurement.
{"formula": "AcMn3Cr4O12", "space_group": "Im-3", "property": "relaxed structure and formation energy", "method": {"name": "r²SCAN+U (U = 1.7 eV on Mn and 1 eV on Cr)", "program": "dft", "known_error": "On oxides and halides with a U in our tests, it missed measured formation enthalpies by 0.03 eV per atom and volumes by 1% on average."}, "notes": ["A learned potential took the relaxation's first steps, and DFT finished it. No distortion of lower symmetry was looked for, except any that an order of spins or orbitals brings, so the crystal may be unstable against one.", "The values with spin–orbit coupling rest on a further run, with no atom moved and the spins started along c. All the others leave it out.", "The hull is built from a list of measured and predicted phases of these elements, in the same method. Most of those were relaxed by a learned potential and then loosely by DFT, which in a few left the potential's cell as it was.", "The energies of the metals with a U, and of O₂, F₂ and Cl₂, each have a shift that is fitted to measured formation enthalpies.", "The formation energy is relative to Mn's fitted energy, Cr's fitted energy, fcc Ac and O₂'s fitted energy.", "Our list of phases has no other structure of this formula, so none was compared.", "Actinium has no stable isotope, so this crystal is radioactive.", "Its gap is called direct or indirect in the zone of the magnetic cell, which is twice as large as the crystal's primitive cell and folds its bands.", "In our tests on oxides, the gap in r²SCAN with a U missed measured ones by 0.5 eV on average, and was about as often too wide as too narrow.", "r²SCAN+U can choose the wrong magnetic order, or give one to a crystal that really has none."], "caution": "Some of these results are doubtful; see the notes after them.", "structure": {"cell": {"a": 7.448}, "sites": [["Mn", "6b", 0, 0.5, 0.5], ["Cr", "8c", 0.25, 0.25, 0.25], ["Ac", "2a", 0, 0, 0], ["O", "24g", 0, 0.1787, 0.3122]], "relaxed_in": "r²SCAN+U (U = 1.7 eV on Mn and 1 eV on Cr)", "before_relaxation": {"source": "a calculated one from the Alexandria database", "space_group": "Im-3", "cell": {"a": 7.569}, "sites": [["Mn", "6b", 0, 0.5, 0.5], ["Cr", "8c", 0.25, 0.25, 0.25], ["Ac", "2a", 0, 0, 0], ["O", "24g", 0, 0.1773, 0.3108]]}}, "values": {"formation_energy_eV_per_atom": -2.464, "energy_above_hull_meV_per_atom": 0, "band_gap_eV": 1.92, "gap_is_direct": true, "least_direct_gap_eV": 1.92, "density_g_per_cm3": 6.37, "volume_Å3_per_atom": 10.33, "magnetic_order": "antiferromagnetic", "kind_of_order_is_decided_in_this_method": true, "net_moment_μB_per_formula_unit": 0.0, "formation_energy_with_spin_orbit_eV_per_atom": -2.463, "band_gap_with_spin_orbit_eV": 1.9, "dimensions_of_bonding": 3, "is_polar": false, "nearest_neighbours_Å": {"Mn–O": 1.93, "Cr–O": 1.99, "Ac–O": 2.68}, "neighbours": {"Mn": "8 O (4 at 1.93 and 4 at 2.77 Å) [MnO₄ square]", "Cr": "6 O at 1.99 Å [CrO₆ octahedron]", "Ac": "12 O at 2.68 Å [AcO₁₂ icosahedron]", "O": "2 Mn at 1.93 and 2.77 Å, 2 Cr at 1.99 Å and 1 Ac at 2.68 Å"}, "shortest_distances_of_other_pairs_Å": {"Mn–Cr": 3.22, "Cr–Ac": 3.22, "Mn–Mn": 3.72, "Mn–Ac": 3.72, "Cr–Cr": 3.72}, "lowest_mixture_of_other_formulas": [{"formula": "Mn3CrO6", "space_group": "Ia-3", "share_of_atoms": 0.5, "formation_energy_eV_per_atom": -2.129, "structure_is_from": "our own calculations"}, {"formula": "Cr2O3", "space_group": "R-3c", "share_of_atoms": 0.25, "formation_energy_eV_per_atom": -2.375, "structure_is_from": "the Materials Project"}, {"formula": "AcCrO3", "space_group": "Pm-3m", "share_of_atoms": 0.25, "formation_energy_eV_per_atom": -3.195, "structure_is_from": "the Materials Project"}], "energy_above_that_mixture_meV_per_atom": -8}, "notes_on_the_results": {"notes": ["Through its 8 O, Mn shares edges with 4 Mn, 8 Cr and 2 Ac, and corners with 4 Ac. Through its 6 O, Cr shares faces with 2 Ac, edges with 6 Mn, and corners with 6 Cr (Cr–O–Cr 139°). Through its 12 O, Ac shares faces with 8 Cr, edges with 6 Mn, and corners with 12 Mn.", "Occupations of the d shells' natural orbitals, out of 1 for each spin, with U = 1 eV on Cr and 1.7 eV on Mn: Mn, majority 1.00 × 2, 0.99, 0.97, 0.51 and minority 0.27, 0.10, 0.09, 0.05 × 2; Cr, majority 0.98, 0.97 × 2, 0.30 × 2 and minority 0.24 × 2, 0.12, 0.09 × 2.", "The electrons with a U may settle in several states, and this is the lowest that a search found in this cell."]}, "run_times": {"relaxation_and_ground_state": ["The learned potential PET-OMat, first guess at the structure, which DFT may not use (20 atoms): 8 s on 4 vCPUs (Intel Xeon).", "r²SCAN+U single point, 15 runs (spin-polarised): from 20 s (20 atoms, 4×4×4 k-mesh) to 1.7 min (20 atoms, 6×6×6 k-mesh) on 4 vCPUs, summing to 15 min.", "r²SCAN+U single point, 5 runs (spin-polarised): from 24 s (20 atoms, 4×4×4 k-mesh, light settings) to 70 s (40 atoms, 108 k-points) on 16 vCPUs (Intel Xeon), summing to 3.5 min.", "r²SCAN+U search for the lowest filling of the orbitals, 2 runs (spin-polarised, light settings): 32 s (20 atoms, 3×3×3 k-mesh) and 37 s (40 atoms, 2×2×2 k-mesh) on 4 vCPUs (Intel Xeon).", "r²SCAN+U relaxation, 2 runs (spin-polarised): 50 s (20 atoms, 4×4×4 k-mesh, 6 steps) and 87 s (40 atoms, 3×3×3 k-mesh, 5 steps) on 16 vCPUs (Intel Xeon).", "r²SCAN+U single point with band energies, 3 runs (40 atoms, spin-polarised): from 41 s (3×3×3 k-mesh, bands at 6 k-points) to 1.8 min (108 k-points, bands at 15 k-points) on 16 vCPUs (Intel Xeon), summing to 3.8 min.", "r²SCAN+U+SOC single point with band energies (40 atoms, 3×3×3 k-mesh, bands at 6 k-points): 13 min on 16 vCPUs (Intel Xeon).", "Together these used 7.0 vCPU-hours."]}}